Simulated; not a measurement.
{"formula": "Ti6IrBi2", "space_group": "P-62m", "property": "electric field gradients and quadrupole couplings", "method": {"name": "r²SCAN", "program": "dft", "known_error": "These runs use the DFT code's usual PAW data, as the ground state did."}, "notes": ["Spin–orbit coupling is left out, which can move the gradients at and beside Ir and Bi. In our tests it moved some heavy elements' by next to nothing, and Bi's in Bi₂Se₃ by over half."], "caution": "Some of these results are doubtful; see the notes after them.", "structure": {"cell": {"a": 7.479, "c": 3.53}, "sites": [["Ti", "3f", 0.3856, 0, 0], ["Ti", "3g", 0.7569, 0, 0.5], ["Ir", "1a", 0, 0, 0], ["Bi", "2d", "1/3", "2/3", 0.5]], "relaxed_in": "r²SCAN", "starting_structure": "a calculated one from the Open Quantum Materials Database"}, "values": {"sites": {"Ti1": {"Vzz_1e21_V_per_m2": -3.54, "asymmetry": 0.84, "isotope": "49Ti", "quadrupole_coupling_size_MHz": 21.2, "highest_NQR_line_MHz": 4.19}, "Ti2": {"Vzz_1e21_V_per_m2": -2.38, "asymmetry": 0.6, "isotope": "49Ti", "quadrupole_coupling_size_MHz": 14.2, "highest_NQR_line_MHz": 2.93}, "Ir": {"Vzz_1e21_V_per_m2": 36.8, "asymmetry": 0.09, "isotope": "191Ir", "quadrupole_coupling_size_MHz": 725, "highest_NQR_line_MHz": 363}, "Bi": {"Vzz_1e21_V_per_m2": 12.5, "asymmetry": 0.28, "Vzz_axis": "along c", "isotope": "209Bi", "quadrupole_coupling_size_MHz": 128, "highest_NQR_line_MHz": 21.1}}}, "ground_state": {"method": "r²SCAN", "program": "dft", "energy_above_hull_meV_per_atom": 63, "magnetic_order": "antiferromagnetic", "kind_of_order_is_decided_in_this_method": false}, "notes_on_the_results": {"notes": ["The gradients are for atoms at rest. Vzz is the tensor's principal value of largest size. A coupling is the size of eQVzz/h, for the isotope's tabulated quadrupole moment Q (Stone, IAEA, INDC(NDS)-0833, 2021, and for Bi arXiv:2503.19488). A site's number counts its element's sites in the structure's order.", "By Löwdin's projections in the DFT code, Bi's p orbital along the axis of Vzz holds 1.24 electrons, and the two across it 1.33 each on average. These counts move charge from anions to cations, so they compare only between sites with like neighbours, and to about 0.03 electron. In our tests an imbalance of under 0.2 electron followed the gradient poorly.", "The gradient at Ir is less sure than the known error says.", "At Ti1, Ti2 and Ir, a coarser mesh of k-points may change the gradient by up to a quarter, or by 0.04 × 10²¹ V/m² where it is small.", "The gradients are those of the magnetic state, whose order, uneven filling of the orbitals or slight distortion can give a site a gradient or an asymmetry that the structure's symmetry forbids. Where it makes a site's atoms differ, the largest is given. Vzz runs from −3.54 to −3.37 at Ti1. An NQR line leaves out the hyperfine field of that order, which would split it.", "Where the asymmetry is near 1, Vzz's sign and axis say little.", "The remaining notes are on the crystal's structure and ground state.", "Only some starts reach its moments, and DFT often gives such a metal moments that the real one lacks, so this one's may not be real.", "In its magnetic order, a distortion shifts atoms by up to 0.02 Å, which is averaged out in the structure that is given."]}, "run_times": {"this_property": ["r²SCAN single point with electric field gradients (18 atoms, 600 k-points, spin-polarised): 21 min on 16 vCPUs (Intel Xeon).", "r²SCAN single point with electric field gradients on a coarser k-mesh as a check (18 atoms, 245 k-points, spin-polarised): 4.0 min on 16 vCPUs (Intel Xeon).", "r²SCAN single point (18 atoms, 512 k-points, spin-polarised): 7.0 min on 16 vCPUs (AMD EPYC).", "Together these used 8.5 vCPU-hours."]}}